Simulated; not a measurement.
{"formula": "Sc6CoAl2", "space_group": "P-62m", "property": "magnetic ground state among collinear orders", "method": {"name": "r²SCAN", "program": "dft", "known_error": "On metals of V to Ni other than oxides and halides in our tests, it told rightly whether a magnet has a net moment or is an antiferromagnet in 82 of 96, made strong magnets' net moments 14% too large on average, and gave moments to 13 of 22 that have no magnetic order. Its competing phases and elements may have used any of our builds. Put on one zero, their energies agreed within 0.13 meV per atom in nine of ten, but about one magnetic run in fifty ended in another state."}, "notes": ["The moments are spins alone, and a site's is that within a sphere whose radius is about 0.4 of its atom's shortest bond.", "A label such as Sc1 counts that element's sites, in the structure's order.", "The polarisation is averaged over about 0.1 eV.", "Moments that are too large can reverse the polarisation's sign, as they do in iron.", "r²SCAN puts the magnetic metals Cr, Fe and Co too low in energy beside many of their compounds, so one that has been made can seem unstable, most of all where that element is among its competing phases.", "In our tests r²SCAN made most magnetic metals' net moments too large, a few by over half. A weak moment can be several times too large, and even a large one may not be real."], "caution": "Some of these results are doubtful; see the notes after them.", "structure": {"cell": {"a": 8.013, "c": 3.393}, "sites": [["Sc", "3f", 0.394, 0, 0], ["Sc", "3g", 0.753, 0, 0.5], ["Co", "1a", 0, 0, 0], ["Al", "2d", "1/3", "2/3", 0.5]], "relaxed_in": "r²SCAN", "starting_structure": "a calculated one from the Open Quantum Materials Database"}, "values": {"magnetic_order": "ferromagnetic", "kind_of_order_is_decided_in_this_method": true, "net_moment_μB_per_formula_unit": 2.8, "magnetisation_T": 0.17, "site_moments_μB": {"Sc1": 0.29, "Sc2": 0.05, "Co": 1.02, "Al": -0.08}, "spin_polarisation_at_fermi_level_percent": 71, "list_of_orders": [{"order": "parallel spins", "energy_meV_per_magnetic_atom": 0}, {"order": "spins opposed in none of the Co–Co pairs at 3.39 Å and 1/4 of the Co–Sc1 pairs at 6.99 Å (0.3 μB on only 2/3 of the Sc)", "energy_meV_per_magnetic_atom": 66}, {"order": "spins opposed in none of the Co–Co pairs at 3.39 Å and all of the Co–Sc1 pairs at 6.99 Å (0.3 μB on only 1/3 of the Sc)", "energy_meV_per_magnetic_atom": 135}]}, "ground_state": {"method": "r²SCAN", "program": "dft", "energy_above_hull_meV_per_atom": 37}, "notes_on_the_results": {"notes": ["By their coarse meshes of k-points, the list's energies can be several meV off.", "This is the lowest state found from eight collinear starts. The list's distances and energies, per Co, are from rougher runs with fewer k-points, on the structure relaxed from parallel spins. With the two compared states relaxed and with the full k-points, the best other state of short period (spins opposed in none of the Co–Co pairs at 3.39 Å and all of Co–Sc1 at 6.99 Å) lies 123 meV per Co higher. An order that turns over less often, as with two layers up and two down, or unevenly, as with one spin in four, lies closer to parallel spins, at +47 meV per Co with the full k-points, but isn't counted as the best other state. The list leaves out further states, from +174 up."]}}